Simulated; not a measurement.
{"formula": "Y3Au", "space_group": "Pnma", "property": "electric field gradients and quadrupole couplings", "method": {"name": "r²SCAN", "program": "dft", "known_error": "These runs use the DFT code's usual PAW data, as the ground state did."}, "notes": ["The gradients are for atoms at rest. Vzz is the tensor's principal value of largest size. A coupling is the size of eQVzz/h, for the isotope's tabulated quadrupole moment Q (Stone, IAEA, INDC(NDS)-0833, 2021). A site's number counts its element's sites in the structure's order.", "Spin–orbit coupling is left out, which can move the gradients at and beside Au. In our tests it moved some heavy elements' by next to nothing, and Bi's in Bi₂Se₃ by over half.", "The gradients are those of the magnetic state, whose order, uneven filling of the orbitals or slight distortion can give a site a gradient or an asymmetry that the structure's symmetry forbids. Where it makes a site's atoms differ, the largest is given. An NQR line leaves out the hyperfine field of that order, which would split it."], "caution": "Some of these results are doubtful; see the notes after them.", "values": {"sites": {"Y1": {"Vzz_1e21_V_per_m2": -5.4, "asymmetry": 0.29}, "Y2": {"Vzz_1e21_V_per_m2": 4.57, "asymmetry": 0.61}, "Au": {"Vzz_1e21_V_per_m2": 29.3, "asymmetry": 0.36, "Vzz_axis": "at 41° to its shortest bond (to Y)", "isotope": "197Au", "quadrupole_coupling_size_MHz": 387, "highest_NQR_line_MHz": 198}}}, "structure": {"cell": {"a": 7.11, "b": 9.91, "c": 6.605}, "sites": [["Y", "4c", 0.021, 0.25, 0.1313], ["Y", "8d", 0.1834, 0.0596, 0.6836], ["Au", "4c", 0.3946, 0.25, 0.9485]], "relaxed_in": "r²SCAN", "starting_structure": "a calculated one from the Alexandria database"}, "ground_state": {"method": "r²SCAN", "program": "dft", "energy_above_hull_meV_per_atom": 23, "magnetic_order": "ferromagnetic"}, "notes_on_the_results": {"notes": ["By Löwdin's projections in the DFT code, Au's d orbitals hold 9.51 electrons, and dxy + dx²−y² − (dxz + dyz)/2 − dz² is 0.00, with z along the axis of Vzz. These counts move charge from anions to cations, so they compare only between sites with like neighbours, and to about 0.03 electron. A positive imbalance makes Vzz more positive, but uneven p orbitals, which aren't counted, often outweigh it.", "The gradient at Au is less sure than the known error says. Those of linear gold(I) were 11 to 38% too small, and those of square-planar gold(III) up to 1.9 mm/s off, most of all where the measured one is near zero.", "At Y1 and Y2, a coarser mesh of k-points may change the gradient by up to a quarter, or by 0.04 × 10²¹ V/m² where it is small.", "The remaining notes are on the crystal's structure and ground state.", "DFT often gives a metal weak moments that the real one lacks, so this one's may not be real."]}, "run_times": {"this_property": ["r²SCAN single point with electric field gradients (16 atoms, 420 k-points, spin-polarised): 4.7 min on 16 vCPUs (Intel Xeon).", "r²SCAN single point with electric field gradients on a coarser k-mesh as a check (16 atoms, 200 k-points, spin-polarised): 2.4 min on 16 vCPUs (Intel Xeon).", "r²SCAN single point (16 atoms, 200 k-points, spin-polarised): 75 s on 16 vCPUs (AMD EPYC).", "Together these used 2.2 vCPU-hours."]}}